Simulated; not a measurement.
{"formula": "Sc6AsP2Te3", "space_group": "C2/m", "property": "plasma frequency and Fermi velocity", "method": {"name": "r²SCAN", "program": "The DFT code and BoltzTraP2 26.3.1", "known_error": "In our tests on 28 metals, its plasma frequencies missed the measured ones by 13% in the median and were mostly too high, most of all in the magnets Fe and FeSn, at 1.7 and 2.6 times the measured."}, "notes": ["BoltzTraP2 interpolated the bands from 251 irreducible k-points. The sums over the Fermi surface are at 300 K, without spin–orbit coupling. The plasma frequency is Drude's, unscreened. All electrons are taken to have one mean free path λ, which isn't calculated. Correlations that make electrons heavier are left out."], "values": {"plasma_frequency_eV": 3.51, "rms_fermi_velocity_1e5_m_per_s": 4.74, "resistivity_times_mean_free_path_1e-16_ohm_m2": 19.5, "lowest_plasma_frequency_eV": 2.05, "highest_plasma_frequency_eV": 4.08, "resistivity_times_mean_free_path_along_best_axis_1e-16_ohm_m2": 14.3, "resistivity_times_mean_free_path_along_worst_axis_1e-16_ohm_m2": 56.2}, "structure": {"cell": {"a": 6.804, "b": 11.791, "c": 7.031, "beta": 108.79}, "sites": [["Sc", "4i", 0.2714, 0, 0.7923], ["Sc", "8j", 0.2399, 0.1703, 0.2088], ["As", "2a", 0, 0, 0], ["P", "4g", 0, 0.3331, 0], ["Te", "2d", 0, 0.5, 0.5], ["Te", "4h", 0, 0.1649, 0.5]], "relaxed_in": "r²SCAN", "starting_structure": "a calculated one from the Alexandria database"}, "ground_state": {"method": "r²SCAN", "program": "dft", "energy_above_hull_meV_per_atom": 37, "magnetic_order": "none"}, "notes_on_the_results": {"notes": ["The plasma frequency is 4.08 eV along b, 4.02 along a and 2.05 normal to the ab plane, with a root mean square of 3.51. On their own k-mesh, these sums have 0.47 states per eV and atom at the Fermi level.", "The resistivity times λ is 14.3 × 10⁻¹⁶ Ω m² along b, 15.2 along a and 56.2 normal to the ab plane, with a harmonic mean of 19.5."]}, "run_times": {"this_property": ["r²SCAN single point with band energies, 3 runs (12 atoms, 192 k-points): from 14 s (bands at 94 k-points) to 24 s (bands at 320 k-points) on 16 vCPUs (AMD EPYC), summing to 61 s.", "BoltzTraP2, band interpolation and Boltzmann transport, 2 runs (12 atoms, 4 bands): 3 s (94 irreducible k-points) and 3 s (251 irreducible k-points) on 4 vCPUs (AMD EPYC).", "Together these used 17 vCPU-minutes."]}}